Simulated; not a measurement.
{"guest": "Si", "face": "IrAl(110)", "about": "Si in place of Ir, from the face inwards. That bears on whether it gathers at the face of a growing film of IrAl, or is buried in it. The face was cut from the crystal with a = 3.01 Å, with Al and Ir outermost.", "method": "Plane-wave PAW DFT in VASP 6.6.1, with its usual datasets at 450 eV. rev-vdW-DF2 made the structures, from the proposals of the learned potential PET-MAD. RPBE, BEEF-vdW and r²SCAN+rVV10 are single points on those, with all lengths scaled to each one's own lattice. The face is an ideal one, in a small cell with no other defect, and energies are electronic unless they say otherwise. The slab is Al24Ir24, 10.8 Å thick with its lowest 16 atoms held, in a cell of 0.51 nm² by 24.1 Å. Its k-mesh is 3×3 for structures and 5×5 for energies, which are extrapolated from a Gaussian smearing of 0.2 eV, and have a dipole correction. The slab's runs have no spin, and each state was tested for a magnet from one start in rev-vdW-DF2. Against rev-vdW-DF2's, lengths are +0.8% in RPBE, +0.5% in BEEF-vdW, -0.5% in r²SCAN+rVV10. The guest is counted from solid Si, and the atom that it replaces from solid Ir, which needn't be in equilibrium with this compound.", "search": "One Ir atom was replaced in each of 3 of its planes. At each site, PET-MAD relaxed 32 starts up to 1.5 Å off the site, and DFT the lowest one or two that stayed within 2.4 Å of it and left the other atoms on theirs. Any structure in which whole planes of the film had slid was set aside, even if lower, since these values are for the unfaulted film. The guest may be lower between the atoms, on top of the face, or where a neighbour has filled the site, none of which is sought here, and nor is any barrier.", "known_errors": ["Our check against measurements, mostly quoted ones, had only lone atoms in pure metals, with no halogen and only two on a lattice site. It added the interstitials' zero-point energies. For the deepest H's energy against the enthalpy of solution in the bulk, in 14 cases (H), rev-vdW-DF2 was off by a mean 0.11 eV (24% of their mean size), and by 21% in the changes between them, which met our mark. The first figure is 42% in RPBE, 52% in BEEF-vdW and 23% in r²SCAN+rVV10. For the face's state against the deepest, beside the enthalpy of segregation, in 15 cases (C, S, Si and H), rev-vdW-DF2 was off by a mean 0.29 eV (23% of their mean size), and by 56% in the changes between them, which missed our mark. The first figure is 25% in RPBE, 25% in BEEF-vdW and 30% in r²SCAN+rVV10. Those on a lattice site were off by 0.70 eV (50%) and 0.75 eV (79%), against measurements that we had marked beforehand as weak.", "In random samples, the differences between a case's states and tops moved by a mean 0.01 eV (1% of their mean size) and at most 0.10 eV, in 174 cases, with two more k-points each way in rev-vdW-DF2. Lone atoms' formation energies then moved by a mean 0.01 eV (1% of their mean size) and at most 0.14 eV, in 171 cases. The Bader charges' grid wasn't tested.", "Our DFT code, a second code with its own datasets, differed on the energies between states and tops by a mean 0.02 eV (1% of their mean size) and at most 0.14 eV, in 122 cases, and in r²SCAN+rVV10 by a mean 0.02 eV (1% of their mean size) and at most 0.15 eV, in 122 cases. It didn't repeat the formation energies.", "On lattice sites, a larger slab moved those differences in rev-vdW-DF2 by a mean 0.11 eV (13% of their mean size) and at most 0.53 eV, in 18 cases, and the formation energies by a mean 0.09 eV (5% of their mean size) and at most 0.59 eV, in 20 cases.", "Between the atoms, a larger slab moved those differences in rev-vdW-DF2 by a mean 0.08 eV (4% of their mean size) and at most 0.37 eV, in 9 cases, and the formation energies by a mean 0.05 eV (4% of their mean size) and at most 0.20 eV, in 9 cases.", "With three times the starts, on the same potential, 1 of 119 states and 1 of 15 tops were new or over 0.05 eV lower."], "sites": [{"site_under_the_outermost_atoms_Å": 0.3, "the_guest_lies": "in the site", "formation_energy_eV": {"rev-vdW-DF2": 0.8, "RPBE": 0.91, "BEEF-vdW": 1.04, "r²SCAN+rVV10": 0.97, "range": "0.24 eV, 26% of their mean size", "signs": "agree"}, "energy_over_that_at_4.4_Å_eV": {"rev-vdW-DF2": -2.16, "RPBE": -2.0, "BEEF-vdW": -2.0, "r²SCAN+rVV10": -2.33, "range": "0.33 eV, 16% of their mean size", "signs": "agree"}, "in_rev-vdW-DF2": {"move_off_the_site_Å": 0.09, "height_over_the_clean_face's_outermost_atoms_Å": -0.17, "nearest_neighbours_Å": {"Ir": [2.44, 2.44, 2.95, 2.95], "Al": [2.69, 2.69, 2.94, 2.94, 2.94, 2.94]}, "bader_charge_e": 0.33, "largest_move_of_a_film_atom_Å": 0.57, "it_and_its_neighbours_Å": "Si 0.00 0.00 -0.17; Ir 1.99 -1.41 -0.20; Ir -1.99 1.41 -0.20; Al -1.23 0.87 -2.40; Al 1.23 -0.87 -2.40; Al -0.05 -2.93 0.06; Al -2.74 -1.02 0.06; Al 0.05 2.93 0.06; Al 2.74 1.03 0.06; Ir -1.20 -1.70 -2.25; Ir 1.20 1.70 -2.25"}}, {"site_under_the_outermost_atoms_Å": 2.3, "the_guest_lies": "in the site", "formation_energy_eV": {"rev-vdW-DF2": 1.94, "RPBE": 1.97, "BEEF-vdW": 2.12, "r²SCAN+rVV10": 2.26, "range": "0.32 eV, 15% of their mean size", "signs": "agree"}, "energy_over_that_at_4.4_Å_eV": {"rev-vdW-DF2": -1.02, "RPBE": -0.94, "BEEF-vdW": -0.91, "r²SCAN+rVV10": -1.04, "range": "0.13 eV, 13% of their mean size", "signs": "agree"}, "in_rev-vdW-DF2": {"move_off_the_site_Å": 0.76, "height_over_the_clean_face's_outermost_atoms_Å": -1.65, "nearest_neighbours_Å": {"Ir": [2.43, 2.43, 2.68], "Al": [2.6, 2.6, 2.61, 2.72, 2.83, 2.83, 2.92]}, "bader_charge_e": 0.24, "largest_move_of_a_film_atom_Å": 0.59, "it_and_its_neighbours_Å": "Si 0.00 0.00 -1.65; Ir -1.35 -1.48 -0.27; Ir 0.95 1.77 -0.27; Al 2.27 1.09 -2.29; Al -0.27 -2.51 -2.29; Al 1.20 -0.85 0.51; Ir 2.12 -1.50 -2.31; Al -1.59 1.13 0.25; Al -0.26 2.75 -2.26; Al -2.68 -0.67 -2.26; Al 0.92 -0.65 -4.34"}}, {"site_under_the_outermost_atoms_Å": 4.4, "the_guest_lies": "in the site", "formation_energy_eV": {"rev-vdW-DF2": 2.97, "RPBE": 2.91, "BEEF-vdW": 3.04, "r²SCAN+rVV10": 3.3, "range": "0.39 eV, 13% of their mean size", "signs": "agree"}, "in_rev-vdW-DF2": {"move_off_the_site_Å": 0.24, "height_over_the_clean_face's_outermost_atoms_Å": -4.19, "nearest_neighbours_Å": {"Al": [2.61, 2.61, 2.67, 2.67, 2.67, 2.67, 2.77, 2.77], "Ir": [2.72, 2.73, 2.94, 2.94, 3.16, 3.16]}, "bader_charge_e": -0.41, "largest_move_of_a_film_atom_Å": 0.16, "it_and_its_neighbours_Å": "Si 0.00 0.00 -4.19; Al -1.29 0.91 -2.11; Al 1.29 -0.91 -2.11; Al -2.50 -0.90 -4.41; Al -0.01 -2.66 -4.41; Al 0.01 2.66 -4.41; Al 2.50 0.90 -4.41; Ir -1.18 -1.67 -2.39; Ir 1.19 1.68 -2.39; Al 1.21 -0.85 -6.53; Al -1.20 0.85 -6.53; Ir -2.39 1.69 -4.41; Ir 2.39 -1.69 -4.41; Ir -1.23 -1.74 -6.52; Ir 1.23 1.74 -6.52"}}], "doubts": ["Some of these results are doubtful; see the notes after them."], "notes_on_the_results": {"doubts": ["The state at 2.3 Å isn't the lowest that was found. A structure with one of the film's atoms moved by over 1.5 Å lies 0.43 eV lower, in rev-vdW-DF2 on the structures' mesh, and such structures weren't sought for themselves."]}, "run_times": ["rev-vdW-DF2 single points on a crystal at several volumes in VASP, 3 runs (1 to 2 atoms): 359 to 395 s each on 16 vCPUs (AMD EPYC).", "RPBE single points on a crystal at several volumes in VASP, 3 runs (1 to 2 atoms): 23 to 35 s each on 16 vCPUs (AMD EPYC).", "BEEF-vdW single points on a crystal at several volumes in VASP, 3 runs (1 to 2 atoms): 226 to 438 s each on 16 vCPUs (AMD EPYC, Intel Xeon).", "r²SCAN+rVV10 single points on a crystal at several volumes in VASP, 3 runs (1 to 2 atoms): 80 to 367 s each on 16 vCPUs (AMD EPYC).", "a search with the learned potential PET-MAD, 4 runs (48 atoms): 34 to 47 s each on 16 vCPUs (AMD EPYC).", "rev-vdW-DF2 relaxation of a slab in VASP, with the learned potential PET-MAD choosing the steps, 6 runs (48 atoms): 303 to 588 s each on 16 vCPUs (AMD EPYC, Intel Xeon).", "rev-vdW-DF2 single point on a slab in VASP, with Bader's charges by critic2, 4 runs (48 atoms): 238 to 449 s each on 16 vCPUs (AMD EPYC).", "RPBE, BEEF-vdW and r²SCAN+rVV10 single points on a slab in VASP, 4 runs (48 atoms): 957 to 2,060 s each on 16 vCPUs (AMD EPYC, Intel Xeon).", "rev-vdW-DF2 test for spin in VASP, 4 runs (48 atoms): 586 to 878 s each on 16 vCPUs (AMD EPYC)."]}